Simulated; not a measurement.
{"formula": "C2H6SeSCl2", "space_group": "P2_1", "property": "electric field gradients and quadrupole couplings", "method": {"name": "r²SCAN+rVV10", "program": "dft", "known_error": "In our tests on 74 crystals, 83 quadrupole couplings of various elements lay typically 10% from the measured ones, and within 25% four times in five, though small ones can be far off."}, "notes": ["The gradients are for atoms at rest. Vzz is the tensor's principal value of largest size. A coupling is the size of eQVzz/h, for the isotope's tabulated quadrupole moment Q (Stone, IAEA, INDC(NDS)-0833, 2021). A site's number counts its element's sites in the structure's order.", "Our tests had no ²H. Where water or a CH₃, NH₃ or NH₄ group turns, a measured coupling is an average, and can be far smaller.", "The remaining notes are on the crystal's structure and ground state.", "In a crystal of molecules, the gap in r²SCAN+rVV10 was typically 35 to 45% narrower than by G₀W₀ in our tests."], "values": {"sites": {"C1": {"Vzz_1e21_V_per_m2": 3.5, "asymmetry": 0.01}, "C2": {"Vzz_1e21_V_per_m2": 3.53, "asymmetry": 0.14}, "H1": {"Vzz_1e21_V_per_m2": 2.73, "asymmetry": 0.07, "isotope": "2H", "quadrupole_coupling_size_MHz": 0.189, "highest_NQR_line_MHz": 0.145}, "H2": {"Vzz_1e21_V_per_m2": 2.76, "asymmetry": 0.04, "isotope": "2H", "quadrupole_coupling_size_MHz": 0.191, "highest_NQR_line_MHz": 0.145}, "H3": {"Vzz_1e21_V_per_m2": 2.78, "asymmetry": 0.06, "isotope": "2H", "quadrupole_coupling_size_MHz": 0.192, "highest_NQR_line_MHz": 0.147}, "H4": {"Vzz_1e21_V_per_m2": 2.7, "asymmetry": 0.05, "isotope": "2H", "quadrupole_coupling_size_MHz": 0.187, "highest_NQR_line_MHz": 0.142}, "H5": {"Vzz_1e21_V_per_m2": 2.66, "asymmetry": 0.05, "isotope": "2H", "quadrupole_coupling_size_MHz": 0.184, "highest_NQR_line_MHz": 0.14}, "H6": {"Vzz_1e21_V_per_m2": 2.71, "asymmetry": 0.06, "isotope": "2H", "quadrupole_coupling_size_MHz": 0.187, "highest_NQR_line_MHz": 0.143}, "Se": {"Vzz_1e21_V_per_m2": -92.2, "asymmetry": 0.22}, "S": {"Vzz_1e21_V_per_m2": -17.0, "asymmetry": 0.06, "isotope": "33S", "quadrupole_coupling_size_MHz": 28.6, "highest_NQR_line_MHz": 14.3}, "Cl1": {"Vzz_1e21_V_per_m2": 23.8, "asymmetry": 0.17, "Vzz_axis": "towards a neighbouring Se", "isotope": "35Cl", "quadrupole_coupling_size_MHz": 47.0, "highest_NQR_line_MHz": 23.6}, "Cl2": {"Vzz_1e21_V_per_m2": 15.1, "asymmetry": 0.2, "Vzz_axis": "towards a neighbouring Se", "isotope": "35Cl", "quadrupole_coupling_size_MHz": 29.8, "highest_NQR_line_MHz": 15.0}}}, "structure": {"cell": {"a": 6.348, "b": 6.729, "c": 7.856, "beta": 98.71}, "sites": [["C", "2a", 0.1358, 0, 0.3048], ["C", "2a", 0.1945, 0.7226, 0.8683], ["H", "2a", 0.0743, 0.8355, 0.8805], ["H", "2a", 0.1084, 0.8929, 0.2], ["H", "2a", 0.2039, 0.9293, 0.4251], ["H", "2a", 0.203, 0.6116, 0.9702], ["H", "2a", 0.2373, 0.1225, 0.2757], ["H", "2a", 0.3485, 0.7919, 0.8643], ["Se", "2a", 0.3326, 0.3467, 0.6511], ["S", "2a", 0.1122, 0.6097, 0.6631], ["Cl", "2a", 0.2687, 0.226, 0.9187], ["Cl", "2a", 0.3868, 0.4828, 0.3614]], "relaxed_in": "r²SCAN+rVV10", "starting_structure": "a measured one from the Crystallography Open Database"}, "ground_state": {"method": "r²SCAN+rVV10", "program": "dft", "energy_above_hull_meV_per_atom": 43, "magnetic_order": "none"}, "notes_on_the_results": {"notes": ["By Löwdin's projections, Cl1's p orbital along the axis of Vzz holds 1.51 electrons, and the two across it 1.95 each on average; Cl2's p orbital along the axis of Vzz holds 1.63 electrons, and the two across it 1.93 each on average. These counts move charge from anions to cations, so they compare only between sites with like neighbours, and to about 0.03 electron. In our tests such counts followed large changes of a gradient, but not always those of about 10%."]}, "run_times": {"this_property": ["r²SCAN+rVV10 single point with electric field gradients (24 atoms, 120 k-points): 14 s on 16 vCPUs (AMD EPYC).", "r²SCAN+rVV10 single point (24 atoms, 120 k-points): 21 s on 16 vCPUs (Intel Xeon).", "Together these used 9.3 vCPU-minutes."]}}